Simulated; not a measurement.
{"formula": "TbHo3S6", "space_group": "P2_1/m", "property": "point defect", "of": {"defect": "Ho vacancy", "site": ["Ho", "2e", 0.1611, 0.25, 0.5843]}, "method": {"name": "HSE06 supercell at one k-point, with the atoms held where r²SCAN left them after a search in PBEsol, and corrected for its size", "program": "VASP 6.6.1, with our DFT code for the band gap and the permittivities, and pydefect 0.10.1 for the correction"}, "notes": ["At a charge of −1 or above, the vacancy's holes can bond the anions around it in many ways. So further starting structures brought those anions together, or moved one towards the empty site. The most promising new structures, if any, were also relaxed in r²SCAN, and count where it finds them clearly lower. A still lower one isn't ruled out.", "Only the nearest neighbours are listed, so longer bonds may be left out.", "The remaining notes are on the crystal's structure and ground state.", "Tb and Ho are calculated as trivalent, with their 4f electrons held in the core, so those moments and levels are left out. Their PAW files are pslibrary's, regenerated with an added f projector that was set by agreement with VASP.", "The gap in r²SCAN is typically 20 to 30% too narrow, by our tests."], "values": {"host_band_gap_eV": 1.9, "stable_charges": [1, -1, -3], "transition_levels": [{"charges": "+1/-1", "above_valence_band_eV": 0.87, "below_conduction_band_eV": 1.03}, {"charges": "-1/-3", "above_valence_band_eV": 1.16, "below_conduction_band_eV": 0.73}]}, "structure": {"cell": {"a": 10.966, "b": 3.925, "c": 11.233, "beta": 108.77}, "sites": [["Tb", "2e", 0.0452, 0.25, 0.1913], ["Ho", "2e", 0.1611, 0.25, 0.5843], ["Ho", "2e", 0.4343, 0.25, 0.3317], ["Ho", "2e", 0.682, 0.25, 0.0032], ["S", "2e", 0.1122, 0.25, 0.9626], ["S", "2e", 0.3973, 0.25, 0.5623], ["S", "2e", 0.4774, 0.25, 0.1127], ["S", "2e", 0.7433, 0.25, 0.7757], ["S", "2e", 0.8077, 0.25, 0.2509], ["S", "2e", 0.9184, 0.25, 0.5975]], "relaxed_in": "r²SCAN", "starting_structure": "a calculated one from the Alexandria database"}, "ground_state": {"method": "r²SCAN", "program": "our DFT code", "energy_above_hull_meV_per_atom": 3, "magnetic_order_without_4f_moments": "none"}, "notes_on_the_results": {"notes": ["Charges from +1 to −3 were calculated, in a supercell of 60 atoms whose images lie 11.0 Å apart. There, at one mean-value k-point, away from Γ, VASP relaxed 36 defect structures with PBEsol, and then, with r²SCAN, the best at each charge that the defect held. A relaxation stops, often at its first step in the second functional, once it is predicted to gain under 4 meV more in the first or 8 meV in the second, and that gain is counted. One that runs out of steps may have up to 50 meV left. The size correction (after Kumagai and Oba) uses a static permittivity of 14.6 to 17.7 by axis. Of three sites it is on the one that is lowest at a charge of −3, by 0.02 and 0.55 eV in PBEsol. Its other charges were started only there, and on another site its levels may differ.", "VASP then ran HSE06 on six of the defect's structures and on the perfect cell, with the atoms held. Those are the states that were stable in r²SCAN or might become so, and the hybrid hasn't tested any other charge. The valence-band top is the perfect cell's highest level, moved by r²SCAN's step from its k-point to the true top, and the gap of 1.9 eV is HSE06's by our DFT code. The 4f electrons of Tb and Ho are held in the core, so any band edge, level or trapping that they would bring is left out.", "As the Fermi level rises through the gap, the defect's charge goes from +1 to −1, then −3. (+1/−1) lies 0.87 eV above the valence-band top and 1.03 eV below the conduction-band bottom. It takes more than one electron at once (negative U), and there the charge 0 lies 0.42 eV higher. (−1/−3) lies 1.16 eV above the valence-band top and 0.73 eV below the conduction-band bottom. It takes more than one electron at once (negative U), and there the charge −2 lies 0.41 eV higher.", "Counting from the valence-band top, the study from r²SCAN's energies, in the same gap, has (+1/−1) at 0.82 eV; (−1/−3) at 1.07 eV.", "At a charge of −3, its 6 nearest S (at first 2.64 to 2.76 Å away) move about 0.05 Å outwards. At a charge of −1, its 6 nearest S (at first 2.64 to 2.76 Å away) move by up to 0.2 Å outwards and 0.5 Å inwards, and two S have formed a bond of 2.10 Å. At a charge of +1, one S atom nearby moves 2.3 Å, into the empty site, and then has 2 S at 2.08 to 2.12 Å."], "on_the_method": {"known_error": "This sort of defect wasn't checked systematically, but donors' levels deeper than 0.1 eV were 0.3 eV from measured ones on average, and anion vacancies' 0.5 eV."}}, "run_times": {"this_property": ["Our DFT code, r²SCAN single point (20 atoms, 24 k-points): 16 s on 4 vCPUs (Intel Xeon).", "Our DFT code, HSE06 single point (20 atoms, 48 k-points): 2.0 min on 32 vCPUs (Intel Xeon).", "Our DFT code, r²SCAN single point with band energies (20 atoms, 48 k-points, bands at 4 k-points): 31 s on 4 vCPUs (Intel Xeon).", "Our DFT code, r²SCAN DFPT Γ-point phonons, permittivity and Born charges with their ground state (20 atoms, 48 k-points, 336-point k-mesh for the field's response in a reduced basis): 26 min on 16 vCPUs (Intel Xeon).", "pydefect, finite-size charge corrections, 51 runs: 1 to 4 s each on 4 vCPUs (AMD EPYC), summing to 95 s.", "Its runs, timed or not, include those on the perfect crystal, and the semilocal search for the defect's structures."]}}